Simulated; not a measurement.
{"formula": "Bi2MgO5", "space_group": "Pbca", "property": "point defect", "of": {"defect": "interstitial H"}, "method": {"name": "r²SCAN supercell at one k-point, searched from several starting structures in PBEsol, corrected for its size, and set against HSE06's band edges", "program": "VASP 6.6.1, with our DFT code for the band edges and the permittivity, and pydefect 0.10.1 for the correction", "known_error": "Hydrogen's levels were 0.07 eV from measured ones on average in eight semiconductors; formation energies were 0.5 eV off for Schottky and Frenkel pairs, nearly all in halides, and a like calculation of neutral oxygen vacancies was 0.8 eV off."}, "notes": ["Charges from +1 to −1 were calculated, in a supercell of 128 atoms whose images lie 11.0 Å apart. There, at one mean-value k-point, away from Γ, VASP relaxed twelve defect structures with PBEsol, and then, with r²SCAN, the best at each charge that the defect held. A relaxation stops, often at its first step in the second functional, once it is predicted to gain under 4 meV more in the first or 8 meV in the second, and that gain is counted. One that runs out of steps may have up to 50 meV left. The size correction (after Kumagai and Oba) uses a static permittivity of 16 to 22 by axis.", "Only its likeliest places were calculated, so a lower one may have been missed. Only the nearest neighbours are listed, so longer bonds may be left out."], "caution": "Some of these results are doubtful; see the notes after them.", "values": {"host_band_gap_eV": 1.66, "stable_charges": [1, 0], "further_charges_may_be_stable": true, "transition_levels": [{"charges": "+1/0", "above_valence_band_eV": null, "below_conduction_band_eV": null}], "formation_energy_with_fermi_level_at_valence_band_top_eV": {"+1": -0.94, "0": null, "-1": 2.52}, "formation_energy_with_fermi_level_in_mid_gap_eV": -0.11, "growth_for_these_energies": {"chemical_potentials_from_elements_at_0_K_eV": {"H": -1.67}, "in_equilibrium_with": ["the phases into which the crystal would decompose, in its place", "solid Bi₄O₇ from the Materials Project", "solid BiO₂ from the Materials Project", "solid Bi₂Mg₄O₉ from Alexandria", "solid Mg(OH)₂ from the Materials Project"]}}, "structure": {"cell": {"a": 5.506, "b": 16.031, "c": 10.122}, "sites": [["Bi", "8c", 0.1134, 0.2478, 0.137], ["Bi", "8c", 0.1042, 0.0648, 0.8834], ["Mg", "8c", -0.053, 0.5987, 0.1438], ["O", "8c", 0.0262, 0.6797, 0.6889], ["O", "8c", 0.1049, 0.5119, 0.7694], ["O", "8c", 0.1806, 0.6353, 0.0058], ["O", "8c", 0.1871, 0.5512, 0.4811], ["O", "8c", 0.3197, 0.1699, 0.2714]], "relaxed_in": "r²SCAN", "starting_structure": "a calculated one from the Materials Project"}, "ground_state": {"method": "r²SCAN", "program": "our DFT code", "energy_above_hull_meV_per_atom": 34, "magnetic_order": "none"}, "notes_on_the_results": {"notes": ["Aligned by the mean electrostatic potential, HSE06's valence-band top lies 0.56 eV below r²SCAN's, and its conduction-band bottom 0.17 eV above r²SCAN's, whose gap is 0.93 eV with the supercell's settings. These values leave out spin–orbit coupling, which hardly changes the ground state's gap. Unless it is said below, a deep level stays put while those edges move, so its depth changes by that edge's shift.", "The level (+1/0) isn't settled: at a charge of 0, the search for a trapped electron found only one that has at most a quarter of its orbital on any one atom, and whose depth this method can't give. It isn't known whether the defect can turn negative.", "At a charge of +1, it has 1 O at 1.00 Å.", "At a charge of −1 it or the atoms near it can rearrange, but the best such structure that was found misses being stable by 0.16 eV where it comes nearest: it has 1 O at 0.98 Å.", "By these energies the crystal can't form from O₂ at 1000 K and 1 bar (−1.10 eV for O), so, of the growths that its competing phases allow, the one that needs the least of that gas is taken, whether or not it is the best. These energies put the crystal 34 meV per atom above its competing phases of other formulas, so it is taken as level with them, which narrows the chemical potentials' range or fixes them. From H₂ gas at 1000 K and 1 bar, whatever else that would form, H⁺ costs −1.90 eV with the Fermi level at the valence-band top.", "These further numbers aren't settled. A state at a charge of 0 isn't counted, since a carrier might trap itself more deeply. If it is counted, then by r²SCAN's own states, at +1, 0 and −1, (+1/0) lies 0.07 eV inside the conduction band. A carrier in a wide orbital is counted from its band edge there, and moves with it from r²SCAN to HSE06. The energy of an electron in a wide orbital depends on the cell. At its one k-point, the perfect crystal's lowest empty level lies 0.33 eV above the conduction-band bottom. At a charge of 0 the search for a trapped electron found one that is bound by 0.26 eV, but only 20% of it lies on its leading atom. The distortion that traps the electron costs 0.60 eV, so that its light would peak at 0.80 eV.", "These numbers aren't settled, and are only for information. With the Fermi level at the valence-band top, the formation energy came out at 0.70 eV or less at a charge of 0. A bound isn't a run's energy, but that of the next charge with a weakly bound carrier added.", "Steam and hydrogen's other gaseous compounds are counted only as solids at 0 K, so in a crystal that hydrogen reduces easily the true formation energy is higher. With the Fermi level less than 0.94 eV above the valence-band top its energy is below zero, so it would form until it had pushed the Fermi level back.", "The remaining notes are on the crystal's structure and ground state.", "The crystal's relaxation moved far from the starting structure.", "At its size, the gap in r²SCAN is typically 20 to 40% too narrow, by our tests, and can be under half the real one."]}, "run_times": {"this_property": ["Our DFT code, r²SCAN single point (64 atoms, 12 k-points): 30 s on 4 vCPUs (Intel Xeon Platinum 8488C).", "Our DFT code, HSE06 single point with band energies (64 atoms, 8 k-points, bands at 1 k-point): 5.0 min on 32 vCPUs (AMD EPYC).", "Our DFT code, r²SCAN single point with band energies (64 atoms, 30 k-points, bands at 4 k-points): 49 s on 4 vCPUs (Intel Xeon 6975P-C).", "Our DFT code, r²SCAN DFPT Γ-point phonons, permittivity and Born charges with their ground state (64 atoms, 30 k-points, further k-points of its own for the field's response): 24 min on 16 vCPUs (AMD EPYC).", "pydefect, finite-size charge corrections, 22 runs: 2 to 8 s each on 4 vCPUs (AMD EPYC), summing to 85 s.", "Its runs, timed or not, include those on the perfect crystal, and any on an element, but not those behind its hull of competing phases."]}}